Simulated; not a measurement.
{"formula": "Ni2IrTe6", "space_group": "P-31m", "property": "one free layer's structure and bands, and the energy to peel it off the crystal", "method": {"name": "r²SCAN+rVV10", "program": "dft", "known_error": "In our tests its exfoliation energies lay within the wide scatter of measurements for three crystals and 35% under the one measurement for a fourth, and of gapless layers only graphene has been compared, whose work function it put 0.3 eV too low."}, "notes": ["Energies are for each Å² that the layer has in the crystal.", "The layer's values leave out spin–orbit coupling.", "The shortest contact between the crystal's layers is Te–Te.", "The layer was relaxed with about 14 Å of vacuum between its images, keeping its symmetry, and wasn't tested for distortions or unstable vibrations. Its cell is converged to about 0.3% by its stress, with any steps made between relaxations in fixed cells.", "The space group and the ground state are the bulk crystal's, as are the sizes of the errors in the later notes, though their warnings about the method hold for the layer too."], "caution": "Some of these results are doubtful; see the notes after them.", "values": {"exfoliation_energy_meV_per_Å2": 33.9, "exfoliation_energy_meV_per_atom": 149, "exfoliation_energy_from_a_better_stacking_meV_per_Å2": 34.8, "layer_band_gap_eV": 0.0, "layer_states_at_fermi_level_per_eV_per_atom": 0.22, "layer_work_function_eV": 4.94, "layer_magnetic_order": "none", "layer_thickness_between_outermost_nuclei_Å": 2.8, "layer_strain_when_freed_percent": -3.5, "layer_spacing_in_the_crystal_Å": 5.33, "shortest_contact_between_layers_Å": 3.48}, "structure": {"free_layer": {"layer_group_in_its_standard_setting": "p-31m", "cell": {"a": 6.522, "b": 6.522, "gamma": 120.0}, "columns": ["element", "x", "y", "height_Å"], "atoms": [["Ni", 0.3333, 0.6667, 0.0], ["Ni", 0.6667, 0.3333, 0.0], ["Ir", 0.0, 0.0, 0.0], ["Te", 0.0, 0.346, -1.399], ["Te", 0.346, 0.0, -1.399], ["Te", 0.654, 0.654, -1.399], ["Te", 0.0, 0.654, 1.399], ["Te", 0.346, 0.346, 1.399], ["Te", 0.654, 0.0, 1.399]], "relaxed_in": "r²SCAN+rVV10"}, "bulk_crystal": {"cell": {"a": 6.76, "c": 5.331}, "sites": [["Ni", "2c", "1/3", "2/3", 0], ["Ir", "1a", 0, 0, 0], ["Te", "6k", 0.3402, 0, 0.2436]], "relaxed_in": "r²SCAN+rVV10", "starting_structure": "a guess, made by putting other elements into another crystal's structure, and relaxing or resizing it with learned potentials"}}, "ground_state": {"method": "r²SCAN+rVV10", "program": "dft", "energy_above_hull_meV_per_atom": 2, "magnetic_order": "none"}, "notes_on_the_results": {"notes": ["By an estimate from runs of rigid layers, the crystal would gain 0.9 meV/Å² by sliding its layers to another stacking."]}, "run_times": {"this_property": ["r²SCAN+rVV10 single point, 9 runs (9 atoms): from 11 s to 34 s (both of those: 832 k-points) on 16 vCPUs, summing to 3.0 min.", "r²SCAN+rVV10 single point, 2 runs (9 atoms, cell with vacuum): 16 s (64 k-points) and 17 s (81 k-points) on 4 vCPUs (AMD EPYC).", "r²SCAN+rVV10 relaxation in a fixed cell, 5 runs (9 atoms, 64 k-points, cell with vacuum): from 6 s (5 steps) to 13 s (4 steps) on 16 vCPUs (AMD EPYC), summing to 52 s.", "r²SCAN+rVV10 single point with band energies (9 atoms, 81 k-points, bands at 50 k-points, cell with vacuum): 12 s on 16 vCPUs (AMD EPYC).", "Together these used 68 vCPU-minutes."]}}